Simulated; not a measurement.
{"fragment": "O3", "formula": "O3", "covered_by": "CO*, 8 in the cell, or 7.8 a nm²", "face": "Ir(111)", "about": "Part of a network of reactions for the thermal atomic layer deposition of Ir on itself. The slab was cut from the crystal at rev-vdW-DF2's lattice (a = 3.859 Å), and is 11.1 Å thick, with its lowest 67% of atoms held. In rev-vdW-DF2's tests of this slab with Cl, CO and an adatom, a finer k-mesh than the energies' moved an energy of adsorption by up to 0.02 eV (1.0%), a wider cell (where the site was the same) by 0.05 eV (2.3%), and more held layers by 0.06 eV (2.9%), where the percentages are of those energies' mean size.", "method": "Plane-wave PAW DFT in our DFT code. rev-vdW-DF2 made the structures and vibrations, from starts that learned potentials proposed, and r²SCAN+rVV10, optB88-vdW and RPBE are single points on those structures. optB88-vdW is close kin to rev-vdW-DF2, so their agreement shows little. RPBE has no dispersion, so it binds large fragments too weakly, to the slab and to each other. A star marks what is adsorbed. Energies are electronic, with no zero-point energy unless they say so. PET-MAD ran with D3 dispersion. The slab is Ir96, with its lowest 64 atoms held, in a cell of 1.03 nm² by 27.5 Å, with a dipole correction. Its k-mesh is 2×2 shifted for structures and 3×3 shifted for energies, which are extrapolated from a Gaussian smearing of 0.2 eV. Each energy had a search for lower electronic states. rev-vdW-DF2's also tested for a magnet, and the other methods have spin only where it found one. In a bond or a structure the slab's atoms are marked (s) and the layer's (l), and z is from the slab's highest atom under the layer alone. Atoms count as bonded within 1.22 times the sum of their covalent radii plus 0.1 Å, and hollows of different stacking aren't told apart. Wavenumbers are with the slab held still, so by the reduced mass the stretch of a bond to one of its atoms is too low, by up to about half where that atom is much the lighter. The layer is held still too, so the stretch of a heavy atom's bond to one of its light atoms can be several times too low. The layer's copies are spectators, and whatever the equation names is added to them. Every structure has that same count, which stay whole on the slab but are arranged anew, and its energy is taken against the layer alone, as its own search arranged it, which needn't be the lowest way. What is added can squeeze the spectators into the rest of a small cell, which can cost more than on a wide face at this coverage. Only a metal atom that is added, bare or in a complex, may bond to spectators, and not if one of its ligands is their like. Any other bond to one counts as another species, and so as another step. Whether such a layer would form, or last at a process's temperature, isn't tested here.", "the_layer_alone_in_rev-vdW-DF2": {"copies_by_their_bonds": {"C to 1 Ir": 8}}, "known_errors": ["Against 9 binding energies of H, O and small molecules on Ru, Rh and Ir, derived from measurements, the mean absolute error was 0.33 eV (29% of the mean size) in rev-vdW-DF2, 0.49 (43%) in r²SCAN+rVV10, 0.33 (29%) in optB88-vdW and 0.29 (25%) in RPBE. In rev-vdW-DF2, all of them were too strong. RPBE's error is mostly that of NH₃ and two alkanes, which it binds too weakly or not at all. In rev-vdW-DF2, 7 differences between them of over 0.2 eV (0.61 on average) were 25% off, and 100% had the right sign. So rev-vdW-DF2 missed our pass mark (0.2 eV and 25%, with differences under 50% off and 85% right in sign). Trends between faces are barely tested. No measured case had a halogen, a precursor or a large ligand, or was on Mo or a compound.", "That check is of clean faces. Among spectators only two values were checked, water's binding among O on Ru and CO's barrier to burning among O on Rh (with 0.44 of a layer, against the measured 0.5), and the mean absolute error was 0.18 eV (20% of the mean size) in rev-vdW-DF2, 0.33 (37%) in r²SCAN+rVV10, 0.18 (21%) in optB88-vdW and 0.27 (30%) in RPBE. These are too few for a pass.", "A lower arrangement may exist. A fragment that is no step's reactant has seldom had such a start.", "Of 161 random states and tops on covered faces, a search twice as long from another seed found one lower by over 0.1 eV for 29 (18%), by 1.12 eV at most, and only a higher one for 25. It found one for 1 of the 2 that had none.", "In 14 random cases with no spin in the narrower cells, VASP's r²SCAN+rVV10 gave the saddles' heights over their two ends within 0.008 eV of this program's on average (1.0% of their mean size), and 0.04 eV at worst."], "search": "The learned potential PET-MAD relaxed 56 starts, and then 32 changes to the lowest. The starts brought the free molecule down onto the layer or into a hole in it, or took its poses from the clean face, so a lower form may lie behind a barrier. One more had DFT's state on the clean face, held while the spectators settled. Some were set aside, as it broke up (12 starts); it bonded to a spectator (1 start); it left the surface (1 start). Another learned potential relaxed the lowest again. DFT relaxed 5 of the proposed structures.", "reaction": "O3(g) → O3*", "its_energy_eV": {"covered": {"rev-vdW-DF2": -2.31, "r²SCAN+rVV10": -2.79, "optB88-vdW": -2.4, "RPBE": -0.96, "range": "1.83 eV, 87% of their mean size (0.48 eV without RPBE)", "signs": "agree"}, "clean": {"rev-vdW-DF2": -2.67, "r²SCAN+rVV10": -3.07, "optB88-vdW": -2.73, "RPBE": -1.75}}, "rise_from_the_clean_face_eV": {"rev-vdW-DF2": 0.37, "r²SCAN+rVV10": 0.28, "optB88-vdW": 0.33, "RPBE": 0.78, "range": "0.50 eV, 114% of their mean size (0.09 eV without RPBE)", "signs": "agree"}, "entrance": "PET-MAD pressed the molecule through the layer onto the slab and lifted it off in several ways, and DFT relaxed only the highest point of the lowest one or two, with the height of its centre held and springs that keep its bonds from stretching far, which can raise it. A point whose layer then moved by over 0.8 Å is passed over, so the easiest way in may be lower. It lay 5.7 Å from the slab, and at -0.10 eV against the free molecule in rev-vdW-DF2. So no clear barrier over the gas was seen, but the potential may hide one further in.", "in_rev-vdW-DF2": {"bonded": "O to 1 Ir (×2)", "bonded_on_the_clean_face": "O to 2 Ir; O to 1 Ir", "bonds_to_the_slab_Å": {"O1–Ir(s)": [2.01], "O3–Ir(s)": [2.0]}, "own_bonds_Å": {"O1–O2": 1.42, "O2–O3": 1.44}, "bader_charge_e": -0.84, "bader_charges_e": {"O1": -0.39, "O2": -0.04, "O3": -0.41}, "work_function_eV": {"the_layer_alone": 6.23, "with_it": 6.39}, "wavenumbers_cm-1": "111 175 206 290 317 445 512 559 771", "to_the_nearest_spectators_Å": ["O1–C(l) 2.75", "O3–C(l) 2.78", "O1–C(l) 2.85"], "structure_Å": "O1 0.00 0.00 1.79; O2 1.12 -0.81 2.15; O3 2.31 -0.07 1.80; Ir(s) -0.22 0.02 -0.21; Ir(s) 2.47 0.00 -0.20; C(l) -1.86 -2.03 1.79; C(l) 3.71 2.34 1.79; C(l) -1.23 2.57 1.79"}, "doubts": ["Some of these results are doubtful; see the notes after them."], "notes_on_the_results": {"doubts": ["In rev-vdW-DF2 4 of 5 starts of O3* didn't stay as they were. The lowest of those became O2* + O*, 1.05 eV below the given state, which may be short-lived.", "On PET-MAD 13 of 56 starts of O3* broke up, so it may split where it reaches the slab, as most of those starts put it in a ready hole in the layer. Its state is only the lowest that stayed whole.", "In rev-vdW-DF2 1 of 2 starts of O3* on the clean face didn't stay as they were. The lowest of those became O2* + O*, 2.06 eV below the given state, which may be short-lived.", "On PET-MAD 43 of 48 starts of O3* on the clean face broke up, so it may split as it lands. Its state is only the lowest that stayed whole."]}, "run_times": ["a search for a fragment's layers with the learned potential PET-MAD (136 atoms): 3,047 s on 16 vCPUs (AMD EPYC).", "anneals by molecular dynamics, and relaxations with a learned potential, and not DFT (112 atoms): 83 s on one shared H100.", "relaxations with a learned potential, and not DFT, 2 runs (112 to 115 atoms): 2 s each on one shared H100.", "rev-vdW-DF2 relaxation of a slab in our DFT code, 10 runs (112 to 115 atoms): 79 to 864 s each on 16 vCPUs (AMD EPYC, Intel Xeon).", "rev-vdW-DF2 single point on a slab in our DFT code, with a search for lower electronic states, 6 runs (112 to 115 atoms): 47 to 1,524 s each on 16 vCPUs (AMD EPYC, Intel Xeon).", "a search for a fragment's poses with the learned potential PET-MAD (99 atoms): 410 s on 16 vCPUs (AMD EPYC).", "a search for a fragment's poses among spectators with the learned potential PET-MAD (115 atoms): 781 s on 16 vCPUs (AMD EPYC).", "a search for spectators' places around a held fragment with the learned potential PET-MAD (115 atoms): 147 s on 16 vCPUs (Intel Xeon).", "r²SCAN+rVV10 single point on a slab in our DFT code, with a search for lower electronic states, 4 runs (112 to 115 atoms): 267 to 898 s each on 16 vCPUs (AMD EPYC, Intel Xeon).", "optB88-vdW single point on a slab in our DFT code, with a search for lower electronic states, 4 runs (112 to 115 atoms): 72 to 129 s each on 16 vCPUs (AMD EPYC, Intel Xeon).", "RPBE single point on a slab in our DFT code, with a search for lower electronic states, 4 runs (112 to 115 atoms): 49 to 103 s each on 16 vCPUs (AMD EPYC, Intel Xeon).", "rev-vdW-DF2 force constants of an adsorbate by finite differences in our DFT code (115 atoms): 1,888 s on 16 vCPUs (Intel Xeon).", "rev-vdW-DF2 relaxation with a molecule's height held in our DFT code, with the learned potential PET-MAD choosing the steps, 2 runs (115 atoms): 129 to 341 s each on 16 vCPUs (AMD EPYC, Intel Xeon)."]}